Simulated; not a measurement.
{"material": "amorphous SiO₂/largely crystalline HfO₂ with an oxide layer of 50% La and 50% W, at 10.9×10¹⁴ cations/cm²", "family": "thinner and thicker dipole layers between amorphous silica and largely crystalline hafnia", "design": {"dopant": "W", "codopant": "La", "share": 50, "cations": 12}, "added_cations_1e14_per_cm2": {"La": 5.44, "W": 5.44}, "method": "Learned potentials made this structure. NEP89 quenched the two films, and PET-MAD relaxed them, and then, with every mass set to 25 u, melted the middle of the stack at 5000 K, held it at 3200 K for 4.5 ps, cooled it to 1400 K in 9 ps and then to 100 K, and relaxed it. r²SCAN at 500 eV (PAW, Γ point, dipole correction) then relaxed it for up to 12 steps, towards 0.12 eV/Å. Atoms tagged 0 stayed where the potentials put them, and those tagged 2 moved as one body. The undoped stacks' and crystalline oxides' values were calculated beforehand in the DFT code, with the same PAW files. A threshold shift is the vacuum step of a blank, which is the same stack with a layer of HfO₂, less this stack's. The blank's layer has as many cations as this one. What HSE06 adds to the blank is taken from a blank with eight. No cell was tested for whether bonds still join the silica to the hafnia.", "check_against_measurements": "At this dose the method failed its check. With La, Al and Y, mean shifts from the blank were 0.37 V off, where predicting no shift gives 0.29, though the three came out in the measured order. From the stack with no layer, which wasn't the check's zero, they were 0.20 V off. The measured values were interpolated or scaled from other doses, and the other elements and quantities are unchecked at this one. Measured with La alone, in other stacks: −55 mV for each 10¹⁴/cm² (Suarez-Segovia et al., IEEE Electron Device Letters), and −0.35 V from a cap of unknown dose (Sato et al., VLSI Symposium 2008). No measured shift was compared for W.", "limits": "There is no silicon channel, gate metal or fixed charge, and the layer was put at the interface by hand. The potentials have no explicit long-range electrostatics. PET-MAD's energies favour large dipoles more than r²SCAN's do, so it probably exaggerates differences between layers. The slab's free faces can set its gap. The melt's height is fixed by an assumed volume for each oxide, which the added thickness mostly repeats.", "note": "This is one small glass. Its step scatters from glass to glass by 0.6 to 1.2 V, depending on the layer, so only the mean of many is a prediction. A state's shares are as the DFT code divides it among the atoms, and another division would give other shares.", "zero_of_the_shifts": "The blank only adds HfO₂ to HfO₂, which should shift nothing, yet its vacuum step lies 0.41 ± 0.05 V from that of the stack with no layer, for an unknown cause. So the zero of these shifts is unsure by about that much, and those from the blank were mostly more negative than the measured ones.", "threshold_shift_of_all_cells_V": {"mean": -0.725, "standard_error": 0.071, "cells": 125, "mean_from_the_stack_with_no_layer": -0.318}, "r2SCAN": {"vacuum_step_hafnia_less_silica_eV": -1.202, "slab_gap_eV": 3.604, "highest_filled_state_shares": {"O": 0.94, "Si": 0.0, "Hf": 0.05, "W": 0.0, "La": 0.0}, "lowest_empty_state_shares": {"O": 0.39, "Si": 0.0, "Hf": 0.07, "W": 0.49, "La": 0.05}, "threshold_shift_V": -0.471, "largest_force_left_eV_per_angstrom": 0.096, "dopants": {"La": {"effective_coordination_number": 5.58, "oxygen_bond_angstrom": 2.427, "share_of_its_oxygens_on_Si": 0.3, "share_of_its_oxygens_on_Hf": 0.22}, "W": {"effective_coordination_number": 4.25, "oxygen_bond_angstrom": 1.813, "share_of_its_oxygens_on_Si": 0.04, "share_of_its_oxygens_on_Hf": 0.38}}, "Si_O_Si_bridges": 44, "oxygens_on_one_Si": 8, "O_O_bonds": 0}, "structure_from_the_learned_potentials": {"cell_angstrom": [10.5, 10.5, 32.0], "elements": "O O O O O Si Si O Si Si Si Si O O O O O O Si O O O Si O Si Si O Si Si O O O O O O Si O O O O Si O O O O Si Si Si O O O Si Si Si O O O O O O O Si O O O Si O O Si Si O O Hf O O O Hf Hf O O O O Hf O O Hf O O Hf O Hf O O O Hf O O O O O Hf Hf O O O O O O O Hf O O O O O O O Hf Hf Hf Hf O O O O O Hf O O Hf Hf O O Hf Hf O O Hf Hf O Hf Hf O O O O O W W O O La O O O La W O W La W La O O O O O O W O O O O O O O O O O O O La La", "tags": "000111011101001011000011101100111010001100010100101011000010011110001111122112112121112111222211122221122222211211121122211122222212112112111221111111111111111111111111111111111111111", "positions_angstrom": [[0.65, 7.372, 8.622], [7.923, 1.244, 8.851], [8.606, 9.774, 5.838], [1.2, 10.494, 18.234], [3.784, 1.655, 10.304], [7.518, 7.1, 9.986], [7.054, 9.508, 6.281], [4.8, 5.713, 15.997], [7.842, 2.867, 9.198], [5.735, 4.469, 15.618], [3.577, 5.791, 7.213], [2.856, 8.365, 12.78], [9.646, 9.429, 8.146], [1.666, 3.479, 5.286], [8.909, 7.922, 10.137], [0.365, 2.667, 7.384], [7.782, 3.888, 12.718], [1.744, 5.391, 10.85], [6.63, 6.561, 7.016], [2.725, 1.775, 6.908], [2.504, 6.864, 6.614], [7.392, 6.573, 8.461], [0.677, 10.21, 11.769], [1.432, 1.167, 11.373], [4.95, 2.767, 10.657], [6.426, 0.661, 8.588], [6.234, 9.873, 12.275], [8.629, 4.626, 11.545], [10.016, 9.482, 6.578], [9.395, 3.806, 5.514], [8.796, 3.486, 10.359], [10.042, 5.223, 12.137], [3.96, 8.694, 11.57], [0.58, 0.2, 6.395], [3.702, 8.41, 19.452], [1.262, 1.297, 7.398], [8.175, 3.65, 7.826], [7.003, 2.709, 5.587], [6.253, 2.962, 9.696], [6.223, 7.963, 10.407], [0.353, 3.848, 6.238], [1.536, 0.612, 8.826], [5.041, 6.431, 7.305], [1.877, 3.148, 9.598], [3.737, 4.37, 6.467], [1.17, 5.49, 12.335], [5.783, 1.675, 5.896], [3.136, 2.977, 5.902], [7.695, 5.808, 10.956], [4.432, 2.27, 5.169], [3.462, 8.192, 14.274], [7.929, 3.869, 6.24], [2.683, 4.527, 9.916], [2.183, 1.607, 9.992], [6.676, 9.743, 7.854], [6.801, 7.912, 6.111], [5.627, 1.62, 7.531], [6.175, 0.134, 5.455], [5.522, 3.921, 14.099], [0.434, 5.36, 6.854], [0.163, 8.031, 6.161], [10.203, 8.49, 9.346], [0.579, 9.246, 10.474], [5.604, 0.014, 9.883], [1.816, 6.989, 12.784], [0.928, 6.899, 7.067], [2.892, 5.455, 8.644], [7.207, 5.324, 6.129], [5.468, 9.287, 11.024], [6.568, 2.941, 13.281], [4.108, 4.161, 10.625], [1.778, 4.451, 13.414], [8.663, 7.997, 22.455], [1.524, 0.244, 24.818], [10.269, 8.349, 26.828], [3.65, 4.034, 22.57], [8.306, 4.77, 22.818], [3.272, 1.66, 25.301], [3.984, 4.154, 18.631], [10.122, 6.949, 23.26], [6.773, 0.29, 26.773], [1.111, 0.96, 15.423], [10.27, 6.909, 25.304], [10.451, 3.616, 19.733], [8.598, 5.976, 21.294], [8.644, 0.752, 22.53], [5.02, 8.023, 25.014], [1.255, 8.021, 19.978], [2.895, 7.634, 21.207], [5.848, 2.838, 20.502], [5.021, 9.497, 26.403], [8.532, 5.495, 24.818], [3.271, 0.291, 26.774], [8.518, 8.021, 25.016], [1.976, 8.506, 18.239], [7.07, 1.084, 18.861], [6.647, 7.978, 18.568], [6.767, 8.349, 26.831], [5.021, 2.775, 25.011], [6.772, 5.54, 26.773], [5.021, 4.246, 26.402], [1.471, 0.276, 22.629], [3.145, 6.55, 23.168], [10.274, 5.54, 26.778], [3.271, 5.542, 26.776], [3.272, 8.351, 26.829], [8.532, 0.243, 24.818], [1.523, 5.494, 24.819], [10.273, 0.289, 26.776], [0.348, 1.688, 19.373], [10.316, 1.58, 23.241], [8.521, 2.772, 25.016], [9.957, 9.673, 22.474], [2.734, 9.272, 22.375], [4.977, 8.034, 22.072], [1.52, 8.022, 25.018], [6.644, 1.52, 23.205], [1.854, 4.868, 22.876], [3.27, 6.911, 25.303], [6.769, 6.91, 25.304], [1.521, 9.496, 26.404], [8.496, 8.448, 20.465], [4.389, 6.061, 20.702], [1.452, 1.1, 20.877], [5.026, 0.248, 24.818], [10.273, 3.099, 26.825], [8.522, 9.495, 26.403], [6.769, 3.101, 26.827], [1.524, 2.772, 25.014], [1.524, 4.245, 26.403], [5.013, 2.493, 22.362], [3.273, 3.1, 26.828], [7.016, 6.687, 23.184], [5.08, 5.902, 22.556], [6.77, 1.662, 25.302], [8.237, 3.016, 21.689], [8.334, 7.327, 16.672], [8.524, 4.246, 26.403], [5.228, 9.813, 22.81], [5.041, 0.51, 21.292], [10.367, 5.381, 20.441], [10.272, 1.659, 25.302], [5.022, 5.496, 24.817], [3.321, 1.42, 23.184], [4.027, 0.434, 14.534], [3.859, 8.922, 16.936], [0.814, 8.803, 16.43], [4.761, 9.575, 15.486], [7.556, 2.487, 19.991], [7.187, 1.769, 14.181], [2.964, 3.433, 15.802], [7.571, 1.806, 16.601], [10.419, 4.424, 22.429], [10.332, 5.723, 15.416], [7.39, 4.855, 15.622], [2.461, 6.11, 15.326], [8.65, 6.235, 15.347], [5.941, 0.02, 16.508], [8.482, 7.979, 18.742], [5.254, 10.142, 19.014], [0.108, 0.005, 16.565], [7.957, 9.748, 13.599], [6.281, 4.236, 22.72], [1.791, 2.665, 18.148], [9.017, 1.13, 20.451], [6.018, 8.582, 14.773], [1.708, 5.816, 21.137], [9.021, 10.419, 15.657], [3.428, 2.906, 17.528], [2.475, 6.657, 17.531], [1.815, 9.617, 12.777], [5.53, 2.416, 12.118], [8.455, 7.199, 13.901], [4.055, 1.294, 17.91], [9.816, 10.487, 12.501], [9.788, 1.466, 17.546], [9.254, 9.379, 18.048], [7.894, 3.619, 18.718], [9.548, 6.505, 18.847], [7.259, 9.554, 22.703], [5.582, 3.234, 16.649], [4.715, 6.367, 18.432], [2.475, 2.088, 13.942]]}, "structure_after_r2SCAN": {"cell_angstrom": [10.5, 10.5, 32.0], "elements": "O O O O O Si Si O Si Si Si Si O O O O O O Si O O O Si O Si Si O Si Si O O O O O O Si O O O O Si O O O O Si Si Si O O O Si Si Si O O O O O O O Si O O O Si O O Si Si O O Hf O O O Hf Hf O O O O Hf O O Hf O O Hf O Hf O O O Hf O O O O O Hf Hf O O O O O O O Hf O O O O O O O Hf Hf Hf Hf O O O O O Hf O O Hf Hf O O Hf Hf O O Hf Hf O Hf Hf O O O O O W W O O La O O O La W O W La W La O O O O O O W O O O O O O O O O O O O La La", "tags": "000111011101001011000011101100111010001100010100101011000010011110001111122112112121112111222211122221122222211211121122211122222212112112111221111111111111111111111111111111111111111", "positions_angstrom": [[0.65, 7.372, 8.622], [7.923, 1.244, 8.851], [8.606, 9.774, 5.838], [1.243, 10.809, 18.24], [3.794, 1.683, 10.294], [7.516, 7.124, 9.98], [7.054, 9.508, 6.281], [4.847, 5.949, 15.969], [7.85, 2.871, 9.204], [5.78, 4.708, 15.577], [3.577, 5.791, 7.213], [2.868, 8.443, 12.78], [9.646, 9.429, 8.146], [1.666, 3.479, 5.286], [8.914, 7.93, 10.126], [0.365, 2.667, 7.384], [7.787, 3.935, 12.687], [1.742, 5.413, 10.854], [6.63, 6.561, 7.016], [2.725, 1.775, 6.908], [2.504, 6.864, 6.614], [7.392, 6.573, 8.461], [0.677, 10.25, 11.751], [1.44, 1.194, 11.356], [4.948, 2.801, 10.657], [6.426, 0.661, 8.588], [6.272, 9.92, 12.249], [8.64, 4.666, 11.522], [10.016, 9.482, 6.578], [9.395, 3.806, 5.514], [8.816, 3.512, 10.347], [10.037, 5.29, 12.127], [3.968, 8.758, 11.567], [0.58, 0.2, 6.395], [3.696, 8.759, 19.436], [1.262, 1.297, 7.398], [8.175, 3.65, 7.826], [7.003, 2.709, 5.587], [6.265, 2.977, 9.714], [6.225, 7.99, 10.398], [0.353, 3.848, 6.238], [1.536, 0.612, 8.826], [5.041, 6.431, 7.305], [1.877, 3.162, 9.596], [3.737, 4.37, 6.467], [1.166, 5.574, 12.331], [5.783, 1.675, 5.896], [3.136, 2.977, 5.902], [7.685, 5.831, 10.941], [4.432, 2.27, 5.169], [3.476, 8.302, 14.272], [7.929, 3.869, 6.24], [2.673, 4.543, 9.921], [2.191, 1.62, 9.983], [6.676, 9.743, 7.854], [6.801, 7.912, 6.111], [5.627, 1.62, 7.531], [6.175, 0.134, 5.455], [5.532, 4.116, 14.07], [0.434, 5.36, 6.854], [0.163, 8.031, 6.161], [10.212, 8.499, 9.351], [0.597, 9.255, 10.468], [5.597, 0.037, 9.872], [1.831, 7.06, 12.767], [0.928, 6.899, 7.067], [2.892, 5.455, 8.644], [7.207, 5.324, 6.129], [5.482, 9.318, 11.024], [6.54, 3.072, 13.281], [4.1, 4.19, 10.625], [1.772, 4.548, 13.419], [8.714, 8.412, 22.413], [1.575, 0.644, 24.801], [10.319, 8.75, 26.811], [3.7, 4.417, 22.575], [8.373, 5.162, 22.788], [3.322, 2.061, 25.284], [4.115, 4.461, 18.608], [10.156, 7.354, 23.23], [6.824, 0.691, 26.756], [1.234, 1.252, 15.426], [10.32, 7.309, 25.287], [10.51, 4.007, 19.722], [8.645, 6.334, 21.252], [8.695, 1.172, 22.504], [5.071, 8.424, 24.997], [1.254, 8.296, 19.945], [2.919, 8.0, 21.195], [5.913, 3.269, 20.494], [5.072, 9.897, 26.386], [8.583, 5.896, 24.801], [3.322, 0.692, 26.757], [8.568, 8.422, 24.999], [1.986, 8.802, 18.217], [7.092, 1.457, 18.875], [6.676, 8.288, 18.551], [6.818, 8.75, 26.814], [5.071, 3.175, 24.994], [6.823, 5.94, 26.756], [5.072, 4.647, 26.384], [1.51, 0.677, 22.605], [3.196, 6.94, 23.154], [10.324, 5.941, 26.761], [3.322, 5.942, 26.759], [3.322, 8.752, 26.812], [8.583, 0.644, 24.801], [1.574, 5.894, 24.802], [10.324, 0.69, 26.759], [0.408, 2.075, 19.35], [10.367, 1.982, 23.23], [8.572, 3.173, 24.999], [9.998, 10.09, 22.429], [2.68, 9.626, 22.336], [5.002, 8.474, 22.056], [1.571, 8.422, 25.0], [6.677, 1.912, 23.19], [1.907, 5.241, 22.868], [3.32, 7.312, 25.286], [6.819, 7.311, 25.287], [1.572, 9.897, 26.386], [8.545, 8.807, 20.418], [4.46, 6.454, 20.697], [1.517, 1.511, 20.859], [5.076, 0.648, 24.801], [10.324, 3.5, 26.808], [8.572, 9.896, 26.386], [6.82, 3.501, 26.81], [1.575, 3.172, 24.997], [1.574, 4.646, 26.386], [5.073, 2.912, 22.336], [3.324, 3.5, 26.81], [7.073, 7.104, 23.16], [5.143, 6.324, 22.542], [6.821, 2.063, 25.285], [8.297, 3.386, 21.686], [8.354, 7.621, 16.638], [8.575, 4.646, 26.386], [5.291, 10.249, 22.791], [5.097, 0.902, 21.246], [10.443, 5.777, 20.413], [10.323, 2.059, 25.284], [5.073, 5.897, 24.8], [3.402, 1.78, 23.166], [4.109, 0.58, 14.483], [3.901, 9.149, 16.936], [0.853, 9.12, 16.415], [4.834, 9.771, 15.498], [7.602, 2.869, 19.972], [7.134, 1.912, 14.205], [3.053, 3.696, 15.798], [7.633, 2.061, 16.6], [10.468, 4.822, 22.42], [10.359, 5.971, 15.435], [7.428, 5.115, 15.542], [2.472, 6.303, 15.333], [8.686, 6.503, 15.332], [6.013, 0.233, 16.501], [8.514, 8.311, 18.7], [5.307, 10.436, 19.021], [0.189, 0.333, 16.556], [7.964, 9.956, 13.633], [6.331, 4.649, 22.699], [1.887, 3.006, 18.172], [9.072, 1.518, 20.424], [6.056, 8.732, 14.795], [1.791, 6.155, 21.13], [9.128, 10.776, 15.606], [3.523, 3.205, 17.53], [2.495, 6.948, 17.519], [1.792, 9.658, 12.774], [5.481, 2.507, 12.152], [8.531, 7.445, 13.869], [4.122, 1.577, 17.892], [9.791, 10.545, 12.424], [9.864, 1.814, 17.527], [9.264, 9.717, 17.988], [7.954, 3.983, 18.691], [9.583, 6.845, 18.8], [7.314, 9.967, 22.665], [5.653, 3.484, 16.619], [4.73, 6.707, 18.39], [2.644, 2.329, 13.938]]}, "run_times": ["melt and quench of 2 cells with the learned potential PET-MAD, 64 runs (183 atoms): 2,870 to 6,989 s each on 4 vCPUs (AMD EPYC, Intel Xeon).", "r²SCAN relaxation, 127 runs (183 atoms): 169 to 1,057 s each on 16 vCPUs (AMD EPYC, Intel Xeon).", "HSE06 single point, 3 runs (183 atoms): 567 to 1,254 s each on 16 vCPUs (AMD EPYC, Intel Xeon)."]}